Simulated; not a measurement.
{"formula": "Zn4InGaO7", "space_group": "P6_3/mmc", "property": "infrared spectrum", "method": {"name": "r²SCAN, from the harmonic vibrations at Γ and the Born charges", "program": "dft", "known_error": "In our tests of r²SCAN on 200 measured infrared and Raman lines of 41 crystals, half of the frequencies were within 1.6% and nine in ten within 7%, soft ones worst, but no intensity was compared with a measurement."}, "notes": ["By symmetry, the optical modes are 5A1g + 5E1g + 7E2g, seen in Raman spectra alone; 7A2u + 7E1u, seen in infrared spectra alone; and 7B1g + 6B2u + 6E2u, seen in neither.", "The lines are at their harmonic, transverse frequencies. Stability away from Γ wasn't calculated. Only some are described one by one, mostly the strongest. Intensities are areas, averaged over directions and for a mole of the formula as it's written. A relative one has the largest as 100, and is null where symmetry forbids the line. Brackets give the direction of the field that is absorbed. Only the main shares of the kinetic energy are given. A line with no motion named may still stretch bonds.", "The remaining notes are on the crystal's structure and ground state.", "The gap of an oxide of Zn, Cd, In or tetravalent Sn in r²SCAN is often half the real one."], "caution": "Some of these results are doubtful; see the notes after them.", "structure": {"cell": {"a": 3.279, "c": 32.831}, "sites": [["Zn", "4e", 0, 0, 0.1713], ["Zn", "4f", "1/3", "2/3", 0.0928], ["In", "2a", 0, 0, 0], ["Ga", "2c", "1/3", "2/3", 0.25], ["O", "2b", 0, 0, 0.25], ["O", "4e", 0, 0, 0.1114], ["O", "4f", "1/3", "2/3", 0.0331], ["O", "4f", "1/3", "2/3", 0.19]], "relaxed_in": "r²SCAN", "starting_structure": "a calculated one from the Materials Project"}, "values": {"infrared_active_lines": 14, "strongest_line_cm-1": 351, "its_intensity_km_per_mol": 1921, "total_intensity_km_per_mol": 7107, "highest_polar_longitudinal_frequency_cm-1": 634, "lines": [{"frequency_cm-1": 26, "symmetry": "E2g", "relative_intensity": null, "raman_active": true, "kinetic_energy": "Zn 58%, Ga 23%, O 19%"}, {"frequency_cm-1": 216, "symmetry": "A2u (∥ c)", "relative_intensity": 4, "raman_active": false, "kinetic_energy": "Zn 43%, In 22%, Ga 20%"}, {"frequency_cm-1": 351, "symmetry": "E1u (⊥ c)", "relative_intensity": 100, "raman_active": false, "kinetic_energy": "O 80%, In 18%"}, {"frequency_cm-1": 359, "symmetry": "A2u (∥ c)", "relative_intensity": 95, "raman_active": false, "kinetic_energy": "O 70%, Ga 26%"}, {"frequency_cm-1": 389, "symmetry": "E1u (⊥ c)", "relative_intensity": 64, "raman_active": false, "kinetic_energy": "O 84%, Zn 15%", "motion": "stretches Zn–O"}, {"frequency_cm-1": 423, "symmetry": "E1u (⊥ c)", "relative_intensity": 49, "raman_active": false, "kinetic_energy": "O 86%", "motion": "stretches Zn–O"}, {"frequency_cm-1": 480, "symmetry": "A2u (∥ c)", "relative_intensity": 24, "raman_active": false, "kinetic_energy": "O 92%"}, {"frequency_cm-1": 575, "symmetry": "A2u (∥ c)", "relative_intensity": 3, "raman_active": false, "kinetic_energy": "O 91%", "motion": "stretches Zn–O and Ga–O"}, {"frequency_cm-1": 587, "symmetry": "E1u (⊥ c)", "relative_intensity": 28, "raman_active": false, "kinetic_energy": "O 87%", "motion": "stretches Ga–O"}, {"frequency_cm-1": 638, "symmetry": "A1g", "relative_intensity": null, "raman_active": true, "kinetic_energy": "O 94%", "motion": "stretches Zn–O"}], "all_absorbing_lines_cm-1": [46, 78, 113, 146, 216, 263, 351, 359, 389, 423, 480, 575, 587, 623], "their_relative_intensities": [0, 0, 2, 0, 4, 0, 100, 95, 64, 49, 24, 3, 28, 1]}, "ground_state": {"method": "r²SCAN", "program": "dft", "energy_above_hull_meV_per_atom": 13, "magnetic_order": "none"}, "notes_on_the_results": {"notes": ["The second strongest line, at 359 cm⁻¹, is 95% as strong as the strongest, so a small error could make them change places.", "The Born charges, as means over directions and each element's atoms, are 2.13 for Zn, 3.13 for In, 3.03 for Ga and −2.10 for O."]}, "run_times": {"this_property": ["r²SCAN DFPT Γ-point phonons, permittivity and Born charges with their ground state (26 atoms, 64 k-points, 800-point k-mesh for the field's response in a reduced basis): 8.5 min on 16 vCPUs (AMD EPYC)."]}}